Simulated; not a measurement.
{"formula": "Sr3Ga2P4", "space_group": "Pnnm", "property": "orbital make-up of the electronic states", "method": {"name": "r²SCAN+rVV10, with Löwdin's projections of the states", "program": "our DFT code", "known_error": "In our tests on 61 crystals, our DFT code and VASP agreed within 0.05 eV on a centre and 1 point on a share nine times in ten, but another choice of orbitals often changes a share by 10 to 60% of itself, and typically moves a centre by 0.1 eV, or by 0.3 for an early metal's d and 0.7 for a metal's p."}, "notes": ["Our DFT code projects the states on free atoms' orbitals, made orthogonal by Löwdin's method, and our own script averages over energy, so counts and shares are approximate.", "A shell's centre is the mean energy of the middle 80% of its filled states, over all its element's atoms, and its marks are the means around their 10% and 90% points. Its count includes its share of the bonds, so a formally empty shell has one too.", "Energies are from the valence-band top, and states are counted down to −17 eV. A shell may have gaps between its marks, so its centre is a mean and needn't be a level. Weight in a distant band can pull a mark far out, and the centre too.", "The shares of the highest filled and the lowest empty state are means over any states that are degenerate with them. Those within 0.3 eV can differ, since a flatter band nearby can outweigh that state.", "The rest of the states lies in shells that aren't named, such as most elements' outer s, or in no orbital, as between the atoms. Most metals' empty p shells aren't projected on, so their neighbours' counts and shares take in part of that weight.", "The empty d shell of Sr is projected on for the shares, and not for the counts.", "The d shell of Sr is wide enough to take in part of the neighbours' states, so its weight in the filled states can be too high."], "caution": "The crystal's structure or ground state is in some doubt; see the notes after the results.", "structure": {"cell": {"a": 6.853, "b": 15.832, "c": 4.104}, "sites": [["Sr", "2a", 0, 0, 0], ["Sr", "4g", 0.297, 0.2006, 0], ["Ga", "4g", 0.1258, 0.4176, 0], ["P", "4g", 0.219, 0.5634, 0], ["P", "4g", 0.2601, 0.841, 0]], "relaxed_in": "r²SCAN+rVV10", "starting_structure": "a calculated one from the Open Quantum Materials Database"}, "values": {"filled_shells": {"Ga 4s": {"electrons_per_atom": 1.0, "centre_eV": -7.24, "lower_mark_eV": -11.3, "upper_mark_eV": -4.7}, "Ga 4p": {"electrons_per_atom": 1.9, "centre_eV": null, "lower_mark_eV": null, "upper_mark_eV": -1.9}, "P 3p": {"electrons_per_atom": 4.3, "centre_eV": -2.09, "lower_mark_eV": -4.7, "upper_mark_eV": -0.8}}, "shares_within_0.3_eV_of_the_valence_band_top_percent": {"P 3p": 87, "Sr 4d": 9, "Ga 4p": 1, "the rest": 3}, "shares_within_0.3_eV_of_the_conduction_band_bottom_percent": {"Sr 4d": 33, "Ga 4s": 19, "P 3p": 19, "Ga 4p": 12, "the rest": 17}, "shares_of_the_highest_filled_state_percent": {"P 3p": 95, "Sr 4d": 2, "the rest": 2}, "shares_of_the_lowest_empty_state_percent": {"Sr 4d": 42, "P 3p": 20, "Ga 4s": 17, "Ga 4p": 8, "the rest": 13}}, "ground_state": {"method": "r²SCAN+rVV10", "program": "our DFT code", "energy_above_hull_meV_per_atom": 25, "magnetic_order": "none"}, "notes_on_the_results": {"notes": ["Part of Ga 4p lies far down, among the s bands, which pull its lower mark down to −10.0 eV, and can pull its centre too, which comes out at −4.82 eV, so neither is given as a value.", "The remaining notes are on the crystal's structure and ground state.", "The crystal lies 25 meV per atom above another structure of this formula, one from the Materials Project in space group C2/c.", "At its size, the gap in r²SCAN+rVV10 is typically 20 to 40% too narrow, by our tests, and can be under half the real one."]}, "run_times": {"this_property": ["Our DFT code, r²SCAN+rVV10 single point with density of states, 2 runs (18 atoms, 105 k-points, 448-point k-mesh for the density of states): 45 to 56 s each on 16 vCPUs (AMD EPYC).", "Of these, the runs added for the analysis of the shells (methods run: r²SCAN+rVV10) used 12 vCPU-minutes.", "Of these, the runs added for the analysis of the band edges (methods run: r²SCAN+rVV10) used 15 vCPU-minutes.", "A calculation may also rest on runs that weren't added for it."]}}